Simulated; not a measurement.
{"subject": "Diffusion of one W adatom on one layer of pseudomorphic Ru on Rh(111)", "series": ["Adatoms on one layer of pseudomorphic Ru on Rh(111), in which the adatom changes", "W adatoms on Rh(111), with a pseudomorphic cap beneath them, in which the cap changes"], "substrate": "The cell has Rh₄₈Ru₁₆ and one adatom, in 10.69 × 10.69 Å at 60°, and is 22.1 Å high. It was cut from the fcc crystal (a = 3.780 Å in PBEsol), with close-packed rows along x, and its lowest 32 atoms are held. The added element's arrangement is a chosen model, begun on the sites that continue the metal's own stacking, and wasn't compared with others, such as mixed, clustered or misfitted ones. The clean slab was relaxed in each semilocal method, also from one random shake, which found nothing lower by over 0.02 eV. No other reconstruction was tried, whatever the real face does.", "method": {"PBEsol": "Plane-wave PAW in the DFT code, with a cutoff of 420 eV (the middle of a smooth one), 3 × 3 k-points centred on Γ, Gaussian smearing of 0.15 eV extrapolated to zero, and a dipole correction. Sites and saddles were run without spin, unless a test of each found a lower magnetic state. Each site and saddle is converged to 0.03 eV/Å on DFT's own forces, and each saddle's DFT curvature along its path is negative or nearly zero, unless a doubt says otherwise. Forces had an SCF tolerance of 1e-6 eV an atom, which is looser than the default. Each energy had the default, and the program's search for lower electronic states. In a magnetic slab that search keeps the order of the slab's moments.", "r²SCAN+rVV10": "Converged in the same way at its own lattice constant (+0.2%), with a cutoff of 450 eV. Its points began at PBEsol's, and it had no search of its own for other sites or paths.", "RPBE": "Converged in the same way at its own lattice constant (+1.9%), with a cutoff of 420 eV. Its points began at PBEsol's, and it had no search of its own for other sites or paths.", "search": "The learned potential PET-MAD-S v1.6.0 and then PET-OMAD-S v1.0.0, corrected to this case's 13 PBEsol points, proposed the structures. From 6 unlike places it found 2 sites and traced 2 paths between sites, and 1 exchange with one surface atom, of which DFT followed the lowest if it came within about 0.6 eV of the hops. Every energy here is DFT's, but which sites a saddle joins, and the stability of each point in other directions, rest on that corrected potential. An exchange that DFT didn't follow can still end far below the adatom's lowest site.", "left_out": "The energies have no zero-point or thermal part, and no spin–orbit coupling. The cell is neutral, and the surface has no defects but those named."}, "known_errors": ["No measurement on a strained, capped, alloyed or partly covered metal was compared. Against 87 measured barriers on flat faces, mostly of metals, r²SCAN+rVV10's median error is 26% (0.08 eV), more often too high than too low, which misses our mark of 20%. Between cases that share an adatom or a substrate and differ by over 0.1 eV, it has the right order in 169 of 186 pairs, with a mean error of 47% of the mean difference. The measurements have errors too, and those of different laboratories sometimes differ severalfold. On the 67 that all three have, the median errors are 25% in r²SCAN+rVV10, 26% in PBEsol and 19% in RPBE.", "Against 26 measured adsorption energies of metal atoms, nearly all on metals, r²SCAN+rVV10's median error is 26% (0.53 eV; always guessing the measured median gives 15%), and it binds too strongly in 21. That misses our mark of 10%.", "A harder search from other starts, begun on another potential, was made for 24 random cases of this sort. It changed none of 31 barriers by over 0.03 eV, and 2 more had a value in only one of the searches. Rearranged structures are only met by chance, and it met one over 0.1 eV below the usual search's lowest in 1 of those cases. In one its lowest site was 1.6 eV (20%) higher.", "In 15 random cases on flat metals, two more layers with a finer k-mesh and more vacuum changed barriers by a mean of 0.01 eV (2% of their mean size) and at most 0.03 eV, and adsorption energies by a mean of 0.04 eV (1% or less of their mean size) and at most 0.14 eV. In 1 case the larger cell gave no barrier. In one more the two cells' lowest sites were unlike structures, 2.8 eV apart.", "In 11 random cases on flat metals, a wider cell changed barriers by a mean of 0.01 eV (3% of their mean size) and at most 0.07 eV, and adsorption energies by a mean of 0.04 eV (1% of their mean size) and at most 0.11 eV. In one more the two cells' lowest sites were unlike structures, 1.1 eV apart."], "meanings": "An adsorption energy is from the clean slab and the free atom, and is negative where the atom binds. A barrier for hopping is the highest saddle on the lowest route that was found from the adatom's lowest site to a copy of it, less that site's energy. A structure counts as rearranged, and not as a site, if an atom of the slab has left its place, or if the adatom lies over 2 Å below where it would touch the slab from above (by covalent radii).", "doubts": ["Some of these results are doubtful; see the notes after them."], "energies_eV": {"barrier for hopping, in the easiest direction": {"PBEsol": 0.554, "r²SCAN+rVV10": 0.556, "RPBE": 0.515}, "adsorption energy": {"PBEsol": -8.047, "r²SCAN+rVV10": -7.254, "RPBE": -6.723}}, "agreement_between_methods": ["The barrier for hopping spans 0.041 eV among these 3 methods, or 8% of their mean size.", "The adsorption energy spans 1.324 eV among these 3 methods, or 18% of their mean size.", "They agree on the sign of each energy that more than one of them gives."], "rates_per_second": {"about": "At 25, 100, 250 and 400 °C, for crossing one copy of that saddle from the site that its barrier counts from, by transition-state theory with no tunnelling or recrossing. Every method takes PBEsol's prefactors, which treat the adatom alone, on a held slab, as a quantum harmonic oscillator. The prefactors haven't been checked against measurements, and an error of 0.1 eV in a barrier changes a rate 49-fold at 25 °C and 5.6-fold at 400 °C.", "hopping, in the easiest direction": {"prefactor": "2.3e12, 2.2e12, 2.2e12, 2.2e12 (from vibrations of 2.9, 2.9 and 6.0 THz at the site, and 3.8 and 5.9 THz across the saddle)", "PBEsol": "9.7e2, 7.4e4, 1.0e7, 1.6e8", "r²SCAN+rVV10": "9.0e2, 7.0e4, 9.9e6, 1.5e8", "RPBE": "4.4e3, 2.5e5, 2.5e7, 3.1e8", "fastest_over_slowest": "4.9, 3.6, 2.5, 2"}}, "routes_in_PBEsol": {"barrier for hopping, in the easiest direction": "Routes of this height span the whole plane. On the corrected potential one of them has 2 moves, of 1.5 and 1.5 Å, and advances by (-1.3, 2.3) Å."}, "sites_and_saddles_in_PBEsol": {"lowest site": {"place": "an hcp hollow (above an atom of the second layer)", "nearest_neighbours_A": "1 Ru at 2.32, 2 Ru at 2.33", "height_over_the_clean_slab's_outermost_atom_A": 1.69, "most_displaced_atom_of_the_slab": "Ru, by 0.14 Å", "adatom's_Bader_charge_e": 0.53, "adatom's_Hirshfeld_moment_muB": 0.0, "change_in_the_work_function_eV": -0.74, "atoms_around_the_adatom_A": "W 0.00 0.00 0.00; Ru 0.00 -1.67 -1.62; Ru -1.44 0.83 -1.62; Ru 1.44 0.83 -1.62; Ru -2.69 -1.55 -1.68; Ru 0.00 3.11 -1.68; Ru 2.69 -1.56 -1.68; Rh 0.00 0.00 -3.80"}, "saddle of the hop": {"energy_over_the_lowest_site_eV": 0.554, "place": "a bridge", "nearest_neighbours_A": "2 Ru at 2.25, 1 Ru at 2.65", "height_over_the_clean_slab's_outermost_atom_A": 1.68, "most_displaced_atom_of_the_slab": "Ru, by 0.19 Å", "adatom's_Bader_charge_e": 0.5, "adatom's_Hirshfeld_moment_muB": 0.0, "change_in_the_work_function_eV": -0.71, "adatom's_rough_share_of_the_motion_along_the_path": 0.89, "atoms_around_the_adatom_A": "W 0.00 0.00 0.00; Ru 0.65 1.39 -1.65; Ru -0.88 -1.26 -1.65; Ru 1.88 -1.08 -1.53; Ru -2.15 1.24 -1.60; Ru 3.25 1.24 -1.67; Ru 0.55 -3.44 -1.67; Rh -0.79 0.46 -3.77; Ru -0.80 3.58 -1.69; Ru -3.50 -1.10 -1.69"}, "other site 1": {"energy_over_the_lowest_site_eV": 0.348, "place": "an fcc hollow (above no atom of the second layer)", "nearest_neighbours_A": "3 Ru at 2.32", "height_over_the_clean_slab's_outermost_atom_A": 1.72, "most_displaced_atom_of_the_slab": "Ru, by 0.17 Å", "adatom's_Bader_charge_e": 0.54, "adatom's_Hirshfeld_moment_muB": 0.0, "change_in_the_work_function_eV": -0.69, "atoms_around_the_adatom_A": "W 0.00 0.00 0.00; Ru -1.45 -0.84 -1.60; Ru 1.45 -0.84 -1.60; Ru 0.00 1.67 -1.60; Ru 0.00 -3.12 -1.70; Ru 2.70 1.56 -1.70; Ru -2.70 1.56 -1.70; Rh 1.32 0.76 -3.81; Rh 0.00 -1.53 -3.81; Rh -1.33 0.76 -3.81"}}, "clean_surface": {"work_function_eV": {"PBEsol": 5.34, "r²SCAN+rVV10": 5.33, "RPBE": 5.01}, "top_layer's_d_band_centre_from_the_Fermi_level_eV": {"PBEsol": {"Ru": -1.47}}, "largest_Hirshfeld_moment_of_an_atom_muB": {"PBEsol": 0.0, "r²SCAN+rVV10": 0.3, "RPBE": 0.0}}, "free_atom": {"moment_muB": {"PBEsol": 6.0, "r²SCAN+rVV10": 6.0, "RPBE": 6.0}, "note": "Each is that method's lowest state, while the real atom has 4 unpaired electrons (by ASE's table)."}, "notes_on_the_results": {"doubts": ["For the saddle of the hop, the program warned in r²SCAN+rVV10 that it couldn't confirm the electronic state as the lowest.", "The clean slab is magnetic in r²SCAN+rVV10 (up to 0.30 μB on an atom), but not in PBEsol and RPBE. That magnetism may be an error of the functional, which its values then carry."]}, "run_times": ["r²SCAN+rVV10 relaxation of a bulk metal in the DFT code (1 atoms): 9 s on 8 vCPUs (AMD EPYC).", "r²SCAN+rVV10 relaxation of a clean slab (64 atoms): 1,303 s on 16 vCPUs (AMD EPYC).", "PBEsol relaxation of a bulk metal in the DFT code (1 atoms): 8 s on 8 vCPUs (AMD EPYC).", "PBEsol relaxation of a clean slab, 2 runs (64 atoms): 93 to 196 s each on 16 vCPUs (AMD EPYC).", "search for sites and paths on the learned potential PET-MAD-S v1.6.0 (65 atoms): 141 s on 8 vCPUs (AMD EPYC).", "PBEsol single points that steer the search in the DFT code, 2 runs (65 atoms): 94 to 150 s each on 16 vCPUs (AMD EPYC).", "search for sites and paths on the learned potential PET-OMAD-S v1.0.0, corrected to the DFT points so far, 4 runs (65 atoms): 50 to 86 s each on 8 vCPUs (AMD EPYC, Intel Xeon).", "PBEsol points that settle a minimum, and its search for lower states, in the DFT code, 2 runs (65 atoms): 192 to 194 s each on 16 vCPUs (AMD EPYC).", "PBEsol points that settle a saddle, and its search for lower states, in the DFT code (65 atoms): 307 s on 16 vCPUs (AMD EPYC).", "PBEsol single point of a clean slab, with the search for lower states, in the DFT code (64 atoms): 191 s on 16 vCPUs (AMD EPYC).", "PBEsol states of a free atom in the DFT code (1 atoms): 13 s on 8 vCPUs (AMD EPYC).", "PBEsol single points for the adatom's vibrations in the DFT code, 2 runs (65 atoms): 109 to 141 s each on 16 vCPUs (AMD EPYC).", "r²SCAN+rVV10 single point of a clean slab, with the search for lower states, in the DFT code (64 atoms): 303 s on 16 vCPUs (AMD EPYC).", "r²SCAN+rVV10 states of a free atom in the DFT code (1 atoms): 31 s on 8 vCPUs (AMD EPYC).", "r²SCAN+rVV10 points that settle a minimum, and its search for lower states, in the DFT code (65 atoms): 547 s on 16 vCPUs (AMD EPYC).", "r²SCAN+rVV10 points that settle a saddle, and its search for lower states, in the DFT code (65 atoms): 1,122 s on 16 vCPUs (AMD EPYC).", "RPBE relaxation of a bulk metal in the DFT code (1 atoms): 8 s on 8 vCPUs (AMD EPYC).", "RPBE relaxation of a clean slab, 2 runs (64 atoms): 73 to 371 s each on 16 vCPUs (AMD EPYC).", "RPBE single point of a clean slab, with the search for lower states, in the DFT code (64 atoms): 438 s on 16 vCPUs (AMD EPYC).", "RPBE states of a free atom in the DFT code (1 atoms): 13 s on 8 vCPUs (AMD EPYC).", "RPBE points that settle a minimum, and its search for lower states, in the DFT code (65 atoms): 302 s on 16 vCPUs (AMD EPYC).", "RPBE points that settle a saddle, and its search for lower states, in the DFT code (65 atoms): 513 s on 16 vCPUs (AMD EPYC)."]}